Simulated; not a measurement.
{"material": "amorphous Al₈₄Hf₁₆ oxide", "family": "amorphous high-κ oxides", "design": {"base": "Al", "second": "Hf", "second_percent": 16, "third": null, "third_percent": 0, "fourth": null, "fourth_percent": 0, "nitrogen": 0}, "nominal_atomic_percent": {"Al": 32.56, "Hf": 6.2, "O": 61.24}, "method": "One cell of this glass, which learned potentials quenched from the melt and DFT then relaxed. One cell's values scatter about the glass's. Springs kept the hot anions from pairing. So fast a quench leaves more disorder than a real glass has, and the composition may really crystallise or unmix. VASP then calculated the cells in r²SCAN+rVV10 at one k-point, without spin. A learned potential proposes how the ions follow a strain or a field, and directions in which it slides are pinned. That can leave one cell's modulus a fifth too high. The moduli are Voigt's averages, an upper bound. Neighbours are counted within 1.32 times the cation's usual distance to its three nearest anions, and their means are over the cations. The mean bond length averages each kind of bond's median. The formation energy is from the elements' crystals and molecules, with no correction. The electrons' responses are plain r²SCAN's. The spectrum is of independent electrons on a finer mesh, with the empty bands raised by HSE06's shift. Tauc's line is fitted where α is 30,000 to 200,000 per cm, and no gap is given where it ends well below the cells' lowest transitions. The index is at 633 nm, from ε∞ in a finite field, with that spectrum's dispersion.", "check_against_measurements": {"summary": "Against measurements on dense films and bulk glasses of oxides and oxynitrides, this method's mean error, and its root-mean-square error in a change, were: density 1% low and 5% (45 cases); Young's modulus 18% low and 21% (29 cases); index 1% high and 3% (34 cases); dielectric constant κ 3% low and 37% (76 cases); Tauc gap 13% low and 23% (31 cases, and 1 with no value). Over amorphous materials of all sorts, they were 1% high and 2% for 50 bond lengths, and 1% high and 13% for 53 coordination numbers. No formation energy or thermal conductivity was compared.", "properties": {"density": {"bar": "met", "least_change_taken_as_resolved": "12%"}, "Young's modulus": {"bar": "missed, with an error in a change of 21% (23% among films), against a bar of 11% and 64% for predicting no change", "least_change_taken_as_resolved": "26%"}, "refractive index": {"bar": "missed, with an error in a change of 4.1% among films, against a bar of 3.5% and 19% for predicting no change", "least_change_taken_as_resolved": "7%"}, "dielectric constant κ": {"bar": "missed, with an error in a change of 37% (45% among films), against a bar of 15% and 90% for predicting no change", "least_change_taken_as_resolved": "57%"}, "Tauc gap": {"bar": "missed, with an error in a change of 23%, against a bar of 9% and 39% for predicting no change", "least_change_taken_as_resolved": "26%"}, "mean bond length": {"bar": "missed, with an error in a change of 2.7% among films, against a bar of 2% and 22% for predicting no change", "least_change_taken_as_resolved": "4%"}, "mean coordination number": {"bar": "missed, with an error in a change of 13% (15% among films), against a bar of 10% and 69% for predicting no change", "least_change_taken_as_resolved": "17%"}}}, "atoms_in_the_cell": {"Al": 32, "Hf": 6, "O": 60}, "density_g_per_cm3": 4.435, "youngs_modulus_gpa": 154.724, "mean_coordination": 4.868, "mean_bond_length_angstrom": 1.872, "formation_energy_ev_per_atom": -3.333, "static_dielectric_constant": 10.073, "refractive_index": 1.75, "tauc_gap_ev": 6.185, "bulk_modulus_gpa": 122.554, "shear_modulus_gpa": 59.99, "electronic_dielectric_constant": 3.009, "hse06_gap_between_levels_at_gamma_ev": 5.637, "failures": [], "structure_from_the_learned_potential": {"cubic_cell_side_angstrom": 10.272, "positions_angstrom": {"Al": [[6.025, 8.29, 6.185], [7.048, 6.111, 7.726], [4.985, 5.696, 5.772], [3.698, 9.451, 7.553], [9.615, 10.025, 9.326], [9.786, 1.097, 6.61], [2.22, 5.089, 4.398], [7.717, 5.414, 0.757], [6.876, 8.89, 3.293], [0.04, 0.461, 3.392], [5.091, 3.363, 7.486], [0.249, 7.234, 9.461], [6.187, 0.722, 5.606], [1.084, 2.041, 0.737], [0.805, 5.337, 1.302], [4.849, 8.421, 1.138], [3.799, 0.798, 10.243], [3.788, 7.751, 3.889], [7.506, 1.852, 2.948], [6.321, 2.95, 10.241], [2.513, 2.255, 3.359], [2.235, 5.177, 7.067], [10.048, 6.018, 6.317], [4.98, 2.881, 4.447], [7.371, 8.161, 9.417], [7.605, 1.502, 8.045], [2.03, 0.607, 5.611], [3.24, 7.075, 9.436], [0.589, 8.608, 6.622], [6.89, 0.407, 0.69], [3.12, 3.935, 9.818], [2.151, 1.986, 8.248]], "Hf": [[4.367, 5.079, 1.895], [9.611, 4.064, 8.696], [9.911, 7.227, 3.359], [7.299, 5.529, 3.887], [9.815, 3.839, 3.342], [1.572, 9.003, 1.464]], "O": [[6.952, 7.954, 7.71], [0.944, 5.521, 3.144], [9.23, 5.426, 4.719], [5.445, 1.203, 0.039], [5.598, 4.588, 4.487], [5.213, 8.292, 2.873], [0.325, 3.472, 1.509], [5.273, 2.328, 6.112], [0.621, 4.487, 7.187], [0.316, 0.324, 5.109], [7.829, 0.97, 6.39], [1.56, 6.129, 5.678], [4.172, 8.054, 8.403], [6.1, 1.575, 3.983], [6.367, 5.469, 1.961], [9.988, 7.817, 5.311], [2.522, 4.862, 0.956], [7.402, 10.254, 2.352], [1.433, 3.387, 4.207], [4.168, 6.88, 0.694], [3.106, 0.51, 8.619], [9.212, 2.21, 7.949], [10.118, 9.195, 2.672], [7.231, 6.43, 9.653], [5.175, 9.909, 6.701], [8.987, 5.487, 2.063], [3.914, 3.288, 3.016], [7.901, 4.0, 9.987], [9.246, 1.783, 3.36], [7.899, 7.469, 3.238], [7.259, 2.137, 1.239], [2.835, 5.521, 8.704], [8.626, 5.404, 7.438], [1.789, 8.066, 9.795], [3.488, 3.136, 8.217], [6.697, 6.536, 5.684], [7.785, 3.613, 3.518], [3.239, 1.279, 4.599], [1.305, 1.701, 6.789], [0.054, 5.542, 9.922], [4.452, 7.467, 5.524], [1.449, 1.131, 2.445], [4.878, 4.004, 0.167], [6.369, 2.624, 8.458], [2.267, 9.329, 6.445], [10.041, 9.898, 7.616], [2.417, 8.568, 3.219], [7.918, 0.352, 9.398], [3.509, 6.031, 3.489], [1.082, 2.914, 9.342], [0.377, 7.205, 7.686], [9.149, 8.367, 9.744], [5.584, 5.082, 7.406], [3.471, 4.647, 5.865], [0.626, 7.208, 1.445], [3.557, 9.62, 0.922], [2.87, 2.186, 0.485], [6.717, 9.351, 4.938], [6.338, 8.931, 0.355], [0.513, 0.387, 0.194]]}}, "structure_relaxed_by_dft": {"cubic_cell_side_angstrom": 10.271, "positions_angstrom": {"Al": [[6.027, 8.301, 6.193], [7.053, 6.122, 7.707], [4.987, 5.703, 5.776], [3.693, 9.449, 7.557], [9.611, 10.033, 9.321], [9.773, 1.089, 6.6], [2.225, 5.086, 4.393], [7.724, 5.414, 0.758], [6.875, 8.891, 3.296], [0.037, 0.459, 3.383], [5.084, 3.37, 7.485], [0.246, 7.23, 9.478], [6.179, 0.728, 5.605], [1.089, 2.042, 0.737], [0.803, 5.333, 1.304], [4.848, 8.427, 1.142], [3.799, 0.801, 10.243], [3.785, 7.747, 3.89], [7.511, 1.857, 2.95], [6.317, 2.949, 10.238], [2.526, 2.242, 3.355], [2.24, 5.153, 7.066], [10.055, 6.014, 6.317], [4.998, 2.899, 4.444], [7.376, 8.161, 9.423], [7.602, 1.509, 8.047], [2.015, 0.587, 5.609], [3.245, 7.069, 9.432], [0.575, 8.598, 6.632], [6.892, 0.413, 0.697], [3.105, 3.926, 9.822], [2.144, 1.989, 8.235]], "Hf": [[4.37, 5.087, 1.883], [9.606, 4.065, 8.696], [9.921, 7.232, 3.346], [7.31, 5.537, 3.894], [9.816, 3.835, 3.343], [1.571, 9.004, 1.449]], "O": [[6.953, 7.967, 7.717], [0.948, 5.52, 3.142], [9.234, 5.415, 4.721], [5.446, 1.202, 0.033], [5.609, 4.598, 4.493], [5.208, 8.3, 2.876], [0.329, 3.473, 1.505], [5.258, 2.333, 6.108], [0.62, 4.481, 7.191], [0.305, 0.305, 5.102], [7.825, 0.99, 6.385], [1.563, 6.114, 5.683], [4.179, 8.055, 8.405], [6.106, 1.583, 3.985], [6.372, 5.477, 1.959], [9.99, 7.805, 5.312], [2.52, 4.866, 0.958], [7.406, 10.258, 2.357], [1.446, 3.383, 4.199], [4.167, 6.885, 0.696], [3.102, 0.517, 8.616], [9.218, 2.201, 7.957], [10.114, 9.194, 2.658], [7.247, 6.429, 9.648], [5.164, 9.917, 6.7], [8.994, 5.486, 2.066], [3.924, 3.287, 3.023], [7.899, 3.997, 9.988], [9.248, 1.787, 3.366], [7.9, 7.473, 3.243], [7.247, 2.147, 1.248], [2.825, 5.517, 8.706], [8.626, 5.399, 7.429], [1.797, 8.064, 9.794], [3.482, 3.139, 8.213], [6.704, 6.543, 5.705], [7.783, 3.619, 3.511], [3.225, 1.243, 4.592], [1.293, 1.691, 6.783], [0.043, 5.536, 9.928], [4.461, 7.47, 5.519], [1.446, 1.126, 2.439], [4.87, 4.0, 0.168], [6.364, 2.631, 8.453], [2.257, 9.315, 6.458], [10.026, 9.891, 7.61], [2.401, 8.535, 3.206], [7.919, 0.368, 9.407], [3.517, 6.024, 3.491], [1.092, 2.926, 9.342], [0.368, 7.199, 7.7], [9.152, 8.376, 9.747], [5.587, 5.084, 7.41], [3.483, 4.642, 5.864], [0.618, 7.204, 1.429], [3.554, 9.622, 0.924], [2.872, 2.189, 0.49], [6.719, 9.356, 4.942], [6.341, 8.931, 0.361], [0.516, 0.393, 0.185]]}}, "run_times": ["melt and quench on the learned potential PET-MAD-S 1.6, 6 runs (98 atoms): 6,262 to 6,915 s each on 4 vCPUs (AMD EPYC).", "r²SCAN+rVV10 relaxation in VASP, 6 runs (98 atoms): 182 to 388 s each on 16 vCPUs (AMD EPYC, Intel Xeon).", "r²SCAN response to a field in VASP, 4 runs (98 atoms): 482 to 893 s each on 16 vCPUs (AMD EPYC).", "r²SCAN+rVV10 force constants in VASP, 4 runs (98 atoms): 388 to 671 s each on 16 vCPUs (AMD EPYC, Intel Xeon).", "r²SCAN+rVV10 elastic constants in VASP, 6 runs (98 atoms): 420 to 745 s each on 16 vCPUs (AMD EPYC, Intel Xeon).", "HSE06 levels in VASP, 4 runs (98 atoms): 98 to 168 s each on 16 vCPUs (AMD EPYC, Intel Xeon).", "r²SCAN optical spectrum in VASP, 4 runs (98 atoms): 250 to 460 s each on 16 vCPUs (AMD EPYC)."]}